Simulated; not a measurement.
{"formula": "C12H14Cr2N2O7", "space_group": "P2_1", "property": "orbital make-up of the electronic states", "method": {"name": "r²SCAN+rVV10, with Löwdin's projections of the states", "program": "our DFT code", "known_error": "In our tests on 61 crystals, our DFT code and VASP agreed within 0.05 eV on a centre and 1 point on a share nine times in ten, but another choice of orbitals often changes a share by 10 to 60% of itself, and typically moves a centre by 0.1 eV, or by 0.3 for an early metal's d and 0.7 for a metal's p."}, "notes": ["Our DFT code projects the states on free atoms' orbitals, made orthogonal by Löwdin's method, and our own script averages over energy, so counts and shares are approximate.", "A shell's centre is the mean energy of the middle 80% of its filled states, over all its element's atoms, and its marks are the means around their 10% and 90% points. Its count includes its share of the bonds, so a formally empty shell has one too.", "Energies are from the valence-band top, and states are counted down to −12 eV. A shell may have gaps between its marks, so its centre is a mean and needn't be a level. Weight in a distant band can pull a mark far out, and the centre too.", "The shares of the highest filled and the lowest empty state are means over any states that are degenerate with them. Those within 0.3 eV can differ, since a flatter band nearby can outweigh that state.", "The rest of the states lies in shells that aren't named, such as most elements' outer s, or in no orbital, as between the atoms. Most metals' empty p shells aren't projected on, so their neighbours' counts and shares take in part of that weight.", "The remaining notes are on the crystal's structure and ground state.", "In a crystal of molecules, the gap in r²SCAN+rVV10 was typically 35 to 45% narrower than by G₀W₀ in our tests."], "caution": "Some of these results are doubtful; see the notes after them.", "structure": {"cell": {"a": 8.23, "b": 9.008, "c": 9.785, "beta": 91.65}, "sites": [["N", "2a", 0.1561, 0.0033, 0.3303], ["N", "2a", 0.2156, 0.3036, 0.7991], ["H", "2a", -0.0078, 0.7484, 0.3148], ["H", "2a", 0.0255, 0.8109, 0.1455], ["H", "2a", 0.0469, 0.5706, 0.7851], ["H", "2a", 0.0881, 0.5074, 0.617], ["H", "2a", 0.1311, 0.8675, 0.4998], ["H", "2a", 0.1908, 0.1401, 0.1647], ["H", "2a", 0.1933, 0.4132, 0.9839], ["H", "2a", 0.2491, 0.194, 0.6173], ["H", "2a", 0.3424, 0.7194, 0.0988], ["H", "2a", 0.395, 0.5514, 0.5699], ["H", "2a", 0.4222, 0.8921, 0.5725], ["H", "2a", 0.4584, 0.632, 0.3216], ["H", "2a", 0.4881, 0.1752, 0.2231], ["H", "2a", 0.4822, 0.3689, 0.0553], ["Cr", "2a", 0.1494, 0.8748, 0.8608], ["Cr", "2a", 0.1535, 0.457, 0.334], ["C", "2a", 0.0175, 0.4868, 0.7078], ["C", "2a", 0.0434, 0.3299, 0.7623], ["C", "2a", 0.2162, 0.9334, 0.4432], ["C", "2a", 0.2506, 0.0878, 0.2518], ["C", "2a", 0.2765, 0.3541, 0.9199], ["C", "2a", 0.3083, 0.2263, 0.7128], ["C", "2a", 0.3779, 0.9481, 0.4806], ["C", "2a", 0.4134, 0.1051, 0.2853], ["C", "2a", 0.4361, 0.3266, 0.9583], ["C", "2a", 0.4678, 0.1945, 0.7477], ["C", "2a", 0.4675, 0.7442, 0.1279], ["C", "2a", 0.4779, 0.0356, 0.4009], ["O", "2a", 0.0332, 0.7538, 0.9306], ["O", "2a", 0.0299, 0.9964, 0.7565], ["O", "2a", 0.1277, 0.3168, 0.4337], ["O", "2a", 0.1974, 0.6033, 0.4225], ["O", "2a", 0.2395, 0.9737, 0.976], ["O", "2a", 0.2791, 0.7923, 0.7675], ["O", "2a", 0.2951, 0.4236, 0.2293]], "relaxed_in": "r²SCAN+rVV10", "starting_structure": "a measured one from the Crystallography Open Database"}, "values": {"filled_shells": {"N 2p": {"electrons_per_atom": 3.1, "centre_eV": -6.35, "lower_mark_eV": -11.3, "upper_mark_eV": -1.9}, "H 1s": {"electrons_per_atom": 0.7, "centre_eV": -5.44, "lower_mark_eV": -9.8, "upper_mark_eV": -2.9}, "Cr 3d": {"electrons_per_atom": 3.9, "centre_eV": -3.28, "lower_mark_eV": -4.2, "upper_mark_eV": -2.4}, "C 2p": {"electrons_per_atom": 2.9, "centre_eV": -4.7, "lower_mark_eV": -9.4, "upper_mark_eV": -1.2}, "O 2p": {"electrons_per_atom": 4.7, "centre_eV": -1.78, "lower_mark_eV": -3.8, "upper_mark_eV": -0.2}}, "shares_within_0.3_eV_of_the_valence_band_top_percent": {"O 2p": 95, "C 2p": 4, "the rest": 1}, "shares_within_0.3_eV_of_the_conduction_band_bottom_percent": {"Cr 3d": 52, "O 2p": 36, "C 2p": 5, "N 2p": 1, "H 1s": 1, "the rest": 5}, "shares_of_the_highest_filled_state_percent": {"O 2p": 93, "C 2p": 5, "the rest": 1}, "shares_of_the_lowest_empty_state_percent": {"Cr 3d": 41, "O 2p": 28, "C 2p": 20, "N 2p": 6, "H 1s": 1, "the rest": 4}}, "ground_state": {"method": "r²SCAN+rVV10", "program": "our DFT code", "energy_above_hull_meV_per_atom": 304, "magnetic_order": "none"}, "notes_on_the_results": {"notes": ["What a shell has below the lowest energy that is counted, as in the 2s bands of N, O and F, is left out, so its count can be short. That limit may run through a band here, so the marks and centres of N 2p may depend on it."]}, "run_times": {"this_property": ["Our DFT code, r²SCAN+rVV10 single point with density of states (74 atoms, 3×3×3 k-mesh, 252-point k-mesh for the density of states): 9.8 min on 16 vCPUs (Intel Xeon)."]}}